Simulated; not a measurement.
{"formula": "CaGa2Te4", "space_group": "Cccm", "property": "large polarons", "method": {"name": "r²SCAN+rVV10, by Fröhlich's model and Feynman's solution of it, from the band masses, the Born charges and the vibrations at Γ, with the response to a field in r²SCAN", "program": "dft", "known_error": "In our tests on six simple semiconductors and halides, the electrons' coupling lay within 20% of the value that follows from measurements in five (listed by Devreese, arXiv:cond-mat/0004497) and was half of it in CuCl (whose measured phonon we took from memory), and holes, edges of d or f bands and compounds of Pb, Bi or Po weren't tested."}, "notes": ["Spin–orbit coupling is left out. Where an edge is made of the levels of Te, other than s levels, it can change that carrier's mass severalfold, and the other values change with the mass.", "Masses are in electron masses, at the polar phonons' energy from each band edge, and α is the Fröhlich coupling. The model leaves out short-range forces, which can trap a carrier whatever its α.", "Here k is in the reciprocal vectors of the cell that is given.", "The remaining notes are on the crystal's structure and ground state.", "Without spin–orbit coupling, a narrow gap in r²SCAN+rVV10 of a compound of Sb, Te, Hg or Tl can be too wide as well as too narrow."], "caution": "Some of these results are doubtful; see the notes after them.", "structure": {"cell": {"a": 6.717, "b": 11.368, "c": 11.401}, "sites": [["Ca", "4a", 0, 0, 0.25], ["Ga", "8l", 0.0018, 0.2611, 0], ["Te", "8k", 0.25, 0.25, 0.1786], ["Te", "8l", 0.2323, 0.9277, 0]], "relaxed_in": "r²SCAN+rVV10", "starting_structure": "a calculated one, made by putting other elements into a structure from the Materials Project or the Crystallography Open Database and relaxing it with the learned potential PET-OMat"}, "values": {"electron_frohlich_coupling": 0.521, "electron_polaron_binding_meV": 12, "electron_polaron_mass_m_e": 0.25, "hole_frohlich_coupling": 0.756, "hole_polaron_binding_meV": 17, "hole_polaron_mass_m_e": 0.55, "mean_longitudinal_polar_phonon_meV": 22}, "ground_state": {"method": "r²SCAN+rVV10", "program": "dft", "energy_above_hull_meV_per_atom": 22, "magnetic_order": "none"}, "notes_on_the_results": {"notes": ["ε∞ is 9.01 and ε₀ is 14.7, and 1/ε∞ − 1/ε₀, as a mean over directions, is 0.0433. The longitudinal polar modes that screen most lie between 14 and 28 meV.", "Electrons, at the zone-boundary point k = (0, 1, 0): the conductivity mass is 0.23, and α uses ⟨√m⟩² = 0.23. Summed over the polar modes, α is 0.52, and with a mean phonon of 22 meV the length √(ħ/2mω) is 27.6 Å. The polaron is bound by 11.6 meV, and its mass is 0.25.", "Holes, at the zone-boundary point k = (0, 0, 0.5): the conductivity mass is 0.47, and α uses ⟨√m⟩² = 0.49, over 2 bands. Summed over the polar modes, α is 0.76, and with a mean phonon of 22 meV the length √(ħ/2mω) is 18.7 Å. The polaron is bound by 16.9 meV, and its mass is 0.55. With the band's anisotropy, the coupling is taken to add to the polaron's mass as α = 0.84 would in a round band. By direction and band, the masses run from about 0.24 to 1.0 or more, so one mass stands for them only roughly. Another valley at a point near k = (0, 0.5, 0), 0.05 eV further from the gap, is left out.", "With so narrow a calculated gap, ε∞ and a light band's mass can be far off, and the polarons' values with them."]}, "run_times": {"this_property": ["r²SCAN+rVV10 finite-difference Γ-point phonons with their ground state (14 atoms, 108 k-points): 3.3 min on 16 vCPUs (AMD EPYC).", "r²SCAN DFPT permittivity and Born charges with their ground state (14 atoms, 108 k-points, 256-point k-mesh for the density and further k-points of its own for the field's response): 84 s on 16 vCPUs (AMD EPYC).", "r²SCAN+rVV10 single point with band energies, 2 runs (14 atoms, 48 k-points, bands at 56 k-points): 13 to 18 s each on 16 vCPUs (AMD EPYC).", "r²SCAN+rVV10 single point with band energies, 2 runs (14 atoms, 48 k-points, bands at 8 k-points): 19 s each on 4 vCPUs (AMD EPYC).", "Together these used 86 vCPU-minutes."]}}